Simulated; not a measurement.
{"series": "XPS lines: the dangling bond left at site 109 in a stack of SiO₂ on Si(001) (model 3), and in stacks of the same bonding, by the channel's share of Ge", "what_changes": "the channel's share of Ge. The atom with the hole differs too, as each member says", "about": "These values are gathered from the members' own records, and the series may have further members that aren't given here. A pair of members is compared in the methods that have both. The methods disagree on it if two put it in opposite orders, each by more than any stated margin, and it's otherwise too close to tell if one is within that margin. Signs are counted likewise. A percentage is null where the mean size is within the margin. Agreement between methods doesn't show that they're right.", "quantities": [{"quantity": "the change that the defect makes in an atom's O 1s binding energy, in eV, with the defect in charge −1", "methods_and_checks": [{"for": ["0%: a dangling bond on Si, backed by three Si (a model of the Pb1 centre) (built at H109), 0.7 Å into the Si from interface 1: O107, 3.5 Å from the defect's centre, with bonds to two Si"], "about": "XPS binding energies by ΔSCF in VASP 6.6.1, with plane waves to 420 eV and PAW potentials, in the screened hybrid HSE06, the meta-GGA r²SCAN and the GGA PBEsol, each self-consistent. A binding energy is the total energy with one core electron taken from one atom, less the ground state's, with the atoms held. The valence electrons relax about the hole. The hole is spherical and has no spin, and the other core electrons are frozen, so there are no multiplets, spin–orbit splittings, satellites or widths. The structures were relaxed beforehand in our DFT code's HSE06. The runs have the one k-point (¼, ¼, ¼). The electron leaves the cell, and the hole's periodic images are removed by this study's own solution of Komsa and Pasquarello's model, with the layers' calculated optical permittivities. That leaves a lone hole at its nearest interface, with the thick layer on each side going on for ever, and with any layer of under 8.5 Å between them as it is. No layer has free carriers. The defect has the lowest form that a search found near its site, from starts that were built by rule or proposed by learned potentials. It's named as it was built, and its bonds show what it became. Only a few of the added and near atoms have a hole. Most near ones were picked for a bond to an added atom or for the largest change of their potential in our DFT code, so they aren't typical. Each charge has the spin that a search for lower electronic states found in our DFT code, and keeps it with the hole. Of the charges that stayed at the defect, those given are up to three that HSE06 has lowest as the Fermi level crosses the gap of Si, with the one at its top, and the neutral one of a bare O vacancy. None under −4 was tried, and those over +4 only for some impurities and added protons. The defect's own images are removed by that model too, with static permittivities, and its cell is lined up with the clean stack at the far atoms. Each binding energy is calculated as a difference from the same line in a gas, and put on an absolute scale by the measured O 1s at 539.9 eV in H₂O (as given in Huang, J. Chem. Theory Comput., 20, 7990, 2024). A shift uses no measured value. The valence edge of Si is its bulk's, at the layer's middle in the clean stack, in each functional's own bands, and a crystal's includes spin–orbit coupling. Its distance from this cell's last filled level is our DFT code's, with r²SCAN's for PBEsol. A measurement from the Fermi level is higher by that level's height over the edge. Against measurements, this study's HSE06 values (r²SCAN's at metals) were off on average by 0.32 eV (28.4%) in 55 shifts of atoms at interfaces or defects (with the right sign in 50 of the 51 of 0.3 eV or more), 0.33 eV (12.1%) in 16 shifts between layers (with the right sign in 16 of the 16 of 0.3 eV or more) and 0.42 eV (42% of a typical shift of 1 eV) in 38 lines counted from another element's or from a metal's Fermi level. Our marks are 25% with nine right signs in ten for each of the first two groups, and 0.5 eV for the third. By those, the first misses. Without GeO₂'s values, whose miss led us to change Ge's PAW file, the first group was 0.29 eV (26.6%) off, and the first misses. 49 more measured values have no calculated one. A measured peak's assignment to a bonding is itself often inferred, and some were measured on another shell, as Ga's and Ge's 3d. Of the shifts in the first two groups, O's 12 were 0.50 eV (32.1%) off. As a test of the frozen core, HSE06's shifts between gas molecules were set against all-electron ΔSCF in PySCF: O 1s was, on average over 15 shifts, 0.02 eV (1%) off. Each value is one atom's, in one small model, and atoms of one bonding differ by a few tenths of an eV in a glass. The core is frozen but for the hole."}, {"for": ["25%: a dangling bond on Si, backed by two Si and one Ge (a model of the Pb1 centre) (built at H109), 0.7 Å into the Si₀.₇₅Ge₀.₂₅ from interface 1: O197, 3.2 Å from the defect's centre, with bonds to two Si"], "about": "XPS binding energies by ΔSCF in VASP 6.6.1, with plane waves to 420 eV and PAW potentials, in the screened hybrid HSE06, the meta-GGA r²SCAN and the GGA PBEsol, each self-consistent. A binding energy is the total energy with one core electron taken from one atom, less the ground state's, with the atoms held. The valence electrons relax about the hole. The hole is spherical and has no spin, and the other core electrons are frozen, so there are no multiplets, spin–orbit splittings, satellites or widths. The structures were relaxed beforehand in our DFT code's HSE06. The runs have the one k-point (¼, ¼, ¼). The electron leaves the cell, and the hole's periodic images are removed by this study's own solution of Komsa and Pasquarello's model, with the layers' calculated optical permittivities. That leaves a lone hole at its nearest interface, with the thick layer on each side going on for ever, and with any layer of under 8.5 Å between them as it is. No layer has free carriers. The defect has the lowest form that a search found near its site, from starts that were built by rule or proposed by learned potentials. It's named as it was built, and its bonds show what it became. Only a few of the added and near atoms have a hole. Most near ones were picked for a bond to an added atom or for the largest change of their potential in our DFT code, so they aren't typical. Each charge has the spin that a search for lower electronic states found in our DFT code, and keeps it with the hole. Of the charges that stayed at the defect, those given are up to three that HSE06 has lowest as the Fermi level crosses the gap of Si₀.₇₅Ge₀.₂₅, with the one at its top, and the neutral one of a bare O vacancy. None under −4 was tried, and those over +4 only for some impurities and added protons. The defect's own images are removed by that model too, with static permittivities, and its cell is lined up with the clean stack at the far atoms. Each binding energy is calculated as a difference from the same line in a gas, and put on an absolute scale by the measured O 1s at 539.9 eV in H₂O (as given in Huang, J. Chem. Theory Comput., 20, 7990, 2024). A shift uses no measured value. The valence edge of Si₀.₇₅Ge₀.₂₅ is its bulk's, at the layer's middle in the clean stack, in each functional's own bands, and a crystal's includes spin–orbit coupling. Its distance from this cell's last filled level is our DFT code's, with r²SCAN's for PBEsol. A measurement from the Fermi level is higher by that level's height over the edge. Against measurements, this study's HSE06 values (r²SCAN's at metals) were off on average by 0.32 eV (28.4%) in 55 shifts of atoms at interfaces or defects (with the right sign in 50 of the 51 of 0.3 eV or more), 0.33 eV (12.1%) in 16 shifts between layers (with the right sign in 16 of the 16 of 0.3 eV or more) and 0.42 eV (42% of a typical shift of 1 eV) in 38 lines counted from another element's or from a metal's Fermi level. Our marks are 25% with nine right signs in ten for each of the first two groups, and 0.5 eV for the third. By those, the first misses. Without GeO₂'s values, whose miss led us to change Ge's PAW file, the first group was 0.29 eV (26.6%) off, and the first misses. 49 more measured values have no calculated one. A measured peak's assignment to a bonding is itself often inferred, and some were measured on another shell, as Ga's and Ge's 3d. Of the shifts in the first two groups, O's 12 were 0.50 eV (32.1%) off. As a test of the frozen core, HSE06's shifts between gas molecules were set against all-electron ΔSCF in PySCF: O 1s was, on average over 15 shifts, 0.02 eV (1%) off. Each value is one atom's, in one small model, and atoms of one bonding differ by a few tenths of an eV in a glass. The core is frozen but for the hole."}, {"for": ["50%: a dangling bond on Si, backed by two Si and one Ge (a model of the Pb1 centre) (built at H109), 0.7 Å into the Si₀.₅Ge₀.₅ from interface 1: O197, 3.2 Å from the defect's centre, with bonds to two Si"], "about": "XPS binding energies by ΔSCF in VASP 6.6.1, with plane waves to 420 eV and PAW potentials, in the screened hybrid HSE06, the meta-GGA r²SCAN and the GGA PBEsol, each self-consistent. A binding energy is the total energy with one core electron taken from one atom, less the ground state's, with the atoms held. The valence electrons relax about the hole. The hole is spherical and has no spin, and the other core electrons are frozen, so there are no multiplets, spin–orbit splittings, satellites or widths. The structures were relaxed beforehand in our DFT code's HSE06. The runs have the one k-point (¼, ¼, ¼). The electron leaves the cell, and the hole's periodic images are removed by this study's own solution of Komsa and Pasquarello's model, with the layers' calculated optical permittivities. That leaves a lone hole at its nearest interface, with the thick layer on each side going on for ever, and with any layer of under 8.5 Å between them as it is. No layer has free carriers. The defect has the lowest form that a search found near its site, from starts that were built by rule or proposed by learned potentials. It's named as it was built, and its bonds show what it became. Only a few of the added and near atoms have a hole. Most near ones were picked for a bond to an added atom or for the largest change of their potential in our DFT code, so they aren't typical. Each charge has the spin that a search for lower electronic states found in our DFT code, and keeps it with the hole. Of the charges that stayed at the defect, those given are up to three that HSE06 has lowest as the Fermi level crosses the gap of Si₀.₅Ge₀.₅, with the one at its top, and the neutral one of a bare O vacancy. None under −4 was tried, and those over +4 only for some impurities and added protons. The defect's own images are removed by that model too, with static permittivities, and its cell is lined up with the clean stack at the far atoms. Each binding energy is calculated as a difference from the same line in a gas, and put on an absolute scale by the measured O 1s at 539.9 eV in H₂O (as given in Huang, J. Chem. Theory Comput., 20, 7990, 2024). A shift uses no measured value. The valence edge of Si₀.₅Ge₀.₅ is its bulk's, at the layer's middle in the clean stack, in each functional's own bands, and a crystal's includes spin–orbit coupling. Its distance from this cell's last filled level is our DFT code's, with r²SCAN's for PBEsol. A measurement from the Fermi level is higher by that level's height over the edge. Against measurements, this study's HSE06 values (r²SCAN's at metals) were off on average by 0.32 eV (28.4%) in 55 shifts of atoms at interfaces or defects (with the right sign in 50 of the 51 of 0.3 eV or more), 0.33 eV (12.1%) in 16 shifts between layers (with the right sign in 16 of the 16 of 0.3 eV or more) and 0.42 eV (42% of a typical shift of 1 eV) in 38 lines counted from another element's or from a metal's Fermi level. Our marks are 25% with nine right signs in ten for each of the first two groups, and 0.5 eV for the third. By those, the first misses. Without GeO₂'s values, whose miss led us to change Ge's PAW file, the first group was 0.29 eV (26.6%) off, and the first misses. 49 more measured values have no calculated one. A measured peak's assignment to a bonding is itself often inferred, and some were measured on another shell, as Ga's and Ge's 3d. Of the shifts in the first two groups, O's 12 were 0.50 eV (32.1%) off. As a test of the frozen core, HSE06's shifts between gas molecules were set against all-electron ΔSCF in PySCF: O 1s was, on average over 15 shifts, 0.02 eV (1%) off. Each value is one atom's, in one small model, and atoms of one bonding differ by a few tenths of an eV in a glass. The core is frozen but for the hole."}], "members": [{"member": "0%: a dangling bond on Si, backed by three Si (a model of the Pb1 centre) (built at H109), 0.7 Å into the Si from interface 1: O107, 3.5 Å from the defect's centre, with bonds to two Si", "HSE06": -0.71, "r²SCAN": -0.68, "PBEsol": -0.6}, {"member": "25%: a dangling bond on Si, backed by two Si and one Ge (a model of the Pb1 centre) (built at H109), 0.7 Å into the Si₀.₇₅Ge₀.₂₅ from interface 1: O197, 3.2 Å from the defect's centre, with bonds to two Si", "HSE06": -0.74, "r²SCAN": -0.72, "PBEsol": -0.63}, {"member": "50%: a dangling bond on Si, backed by two Si and one Ge (a model of the Pb1 centre) (built at H109), 0.7 Å into the Si₀.₅Ge₀.₅ from interface 1: O197, 3.2 Å from the defect's centre, with bonds to two Si", "HSE06": -0.72, "r²SCAN": -0.7, "PBEsol": -0.61}], "agreement": {"margin": 0.1, "all methods": {"on_each_member's_sign": {"agree": 3, "disagree": 0}, "on_each_pair's_order": {"agree": 0, "disagree": 0, "too_close_to_tell": 3}}, "r²SCAN against HSE06": {"on_each_member's_sign": {"agree": 3, "disagree": 0}, "on_each_pair's_order": {"agree": 0, "disagree": 0, "too_close_to_tell": 3}, "mean_difference": 0.0233, "mean_absolute_difference_as_percent_of_the_mean_size": 3.2, "mean_absolute_difference_in_changes_between_members_as_percent_of_their_mean_size": null}, "PBEsol against HSE06": {"on_each_member's_sign": {"agree": 3, "disagree": 0}, "on_each_pair's_order": {"agree": 0, "disagree": 0, "too_close_to_tell": 3}, "mean_difference": 0.11, "mean_absolute_difference_as_percent_of_the_mean_size": 15.2, "mean_absolute_difference_in_changes_between_members_as_percent_of_their_mean_size": null}}}, {"quantity": "the change that the defect makes in an atom's Si 2p binding energy, in eV, with the defect in charge −1", "methods_and_checks": [{"for": ["0%: a dangling bond on Si, backed by three Si (a model of the Pb1 centre) (built at H109), 0.7 Å into the Si from interface 1: Si102, 0.0 Å from the defect's centre, with bonds to three Si"], "about": "XPS binding energies by ΔSCF in VASP 6.6.1, with plane waves to 420 eV and PAW potentials, in the screened hybrid HSE06, the meta-GGA r²SCAN and the GGA PBEsol, each self-consistent. A binding energy is the total energy with one core electron taken from one atom, less the ground state's, with the atoms held. The valence electrons relax about the hole. The hole is spherical and has no spin, and the other core electrons are frozen, so there are no multiplets, spin–orbit splittings, satellites or widths. The structures were relaxed beforehand in our DFT code's HSE06. The runs have the one k-point (¼, ¼, ¼). The electron leaves the cell, and the hole's periodic images are removed by this study's own solution of Komsa and Pasquarello's model, with the layers' calculated optical permittivities. That leaves a lone hole at its nearest interface, with the thick layer on each side going on for ever, and with any layer of under 8.5 Å between them as it is. No layer has free carriers. The defect has the lowest form that a search found near its site, from starts that were built by rule or proposed by learned potentials. It's named as it was built, and its bonds show what it became. Only a few of the added and near atoms have a hole. Most near ones were picked for a bond to an added atom or for the largest change of their potential in our DFT code, so they aren't typical. Each charge has the spin that a search for lower electronic states found in our DFT code, and keeps it with the hole. Of the charges that stayed at the defect, those given are up to three that HSE06 has lowest as the Fermi level crosses the gap of Si, with the one at its top, and the neutral one of a bare O vacancy. None under −4 was tried, and those over +4 only for some impurities and added protons. The defect's own images are removed by that model too, with static permittivities, and its cell is lined up with the clean stack at the far atoms. Each binding energy is calculated as a difference from the same line in a gas, and put on an absolute scale by the measured Si 2p at 107.3 eV in SiH₄ (as given in Ozaki, arXiv:1607.05544, 2016). A shift uses no measured value. The valence edge of Si is its bulk's, at the layer's middle in the clean stack, in each functional's own bands, and a crystal's includes spin–orbit coupling. Its distance from this cell's last filled level is our DFT code's, with r²SCAN's for PBEsol. A measurement from the Fermi level is higher by that level's height over the edge. Against measurements, this study's HSE06 values (r²SCAN's at metals) were off on average by 0.32 eV (28.4%) in 55 shifts of atoms at interfaces or defects (with the right sign in 50 of the 51 of 0.3 eV or more), 0.33 eV (12.1%) in 16 shifts between layers (with the right sign in 16 of the 16 of 0.3 eV or more) and 0.42 eV (42% of a typical shift of 1 eV) in 38 lines counted from another element's or from a metal's Fermi level. Our marks are 25% with nine right signs in ten for each of the first two groups, and 0.5 eV for the third. By those, the first misses. Without GeO₂'s values, whose miss led us to change Ge's PAW file, the first group was 0.29 eV (26.6%) off, and the first misses. 49 more measured values have no calculated one. A measured peak's assignment to a bonding is itself often inferred, and some were measured on another shell, as Ga's and Ge's 3d. Of the shifts in the first two groups, Si's 36 were 0.20 eV (10.8%) off. As a test of the frozen core, HSE06's shifts between gas molecules were set against all-electron ΔSCF in PySCF: Si 2p was, on average over 5 shifts, 0.26 eV (12%) too large. Each value is one atom's, in one small model, and atoms of one bonding differ by a few tenths of an eV in a glass. The core is frozen but for the hole."}, {"for": ["25%: a dangling bond on Si, backed by two Si and one Ge (a model of the Pb1 centre) (built at H109), 0.7 Å into the Si₀.₇₅Ge₀.₂₅ from interface 1: Si102, 0.0 Å from the defect's centre, with bonds to two Si and one Ge"], "about": "XPS binding energies by ΔSCF in VASP 6.6.1, with plane waves to 420 eV and PAW potentials, in the screened hybrid HSE06, the meta-GGA r²SCAN and the GGA PBEsol, each self-consistent. A binding energy is the total energy with one core electron taken from one atom, less the ground state's, with the atoms held. The valence electrons relax about the hole. The hole is spherical and has no spin, and the other core electrons are frozen, so there are no multiplets, spin–orbit splittings, satellites or widths. The structures were relaxed beforehand in our DFT code's HSE06. The runs have the one k-point (¼, ¼, ¼). The electron leaves the cell, and the hole's periodic images are removed by this study's own solution of Komsa and Pasquarello's model, with the layers' calculated optical permittivities. That leaves a lone hole at its nearest interface, with the thick layer on each side going on for ever, and with any layer of under 8.5 Å between them as it is. No layer has free carriers. The defect has the lowest form that a search found near its site, from starts that were built by rule or proposed by learned potentials. It's named as it was built, and its bonds show what it became. Only a few of the added and near atoms have a hole. Most near ones were picked for a bond to an added atom or for the largest change of their potential in our DFT code, so they aren't typical. Each charge has the spin that a search for lower electronic states found in our DFT code, and keeps it with the hole. Of the charges that stayed at the defect, those given are up to three that HSE06 has lowest as the Fermi level crosses the gap of Si₀.₇₅Ge₀.₂₅, with the one at its top, and the neutral one of a bare O vacancy. None under −4 was tried, and those over +4 only for some impurities and added protons. The defect's own images are removed by that model too, with static permittivities, and its cell is lined up with the clean stack at the far atoms. Each binding energy is calculated as a difference from the same line in a gas, and put on an absolute scale by the measured Si 2p at 107.3 eV in SiH₄ (as given in Ozaki, arXiv:1607.05544, 2016). A shift uses no measured value. The valence edge of Si₀.₇₅Ge₀.₂₅ is its bulk's, at the layer's middle in the clean stack, in each functional's own bands, and a crystal's includes spin–orbit coupling. Its distance from this cell's last filled level is our DFT code's, with r²SCAN's for PBEsol. A measurement from the Fermi level is higher by that level's height over the edge. Against measurements, this study's HSE06 values (r²SCAN's at metals) were off on average by 0.32 eV (28.4%) in 55 shifts of atoms at interfaces or defects (with the right sign in 50 of the 51 of 0.3 eV or more), 0.33 eV (12.1%) in 16 shifts between layers (with the right sign in 16 of the 16 of 0.3 eV or more) and 0.42 eV (42% of a typical shift of 1 eV) in 38 lines counted from another element's or from a metal's Fermi level. Our marks are 25% with nine right signs in ten for each of the first two groups, and 0.5 eV for the third. By those, the first misses. Without GeO₂'s values, whose miss led us to change Ge's PAW file, the first group was 0.29 eV (26.6%) off, and the first misses. 49 more measured values have no calculated one. A measured peak's assignment to a bonding is itself often inferred, and some were measured on another shell, as Ga's and Ge's 3d. Of the shifts in the first two groups, Si's 36 were 0.20 eV (10.8%) off. As a test of the frozen core, HSE06's shifts between gas molecules were set against all-electron ΔSCF in PySCF: Si 2p was, on average over 5 shifts, 0.26 eV (12%) too large. Each value is one atom's, in one small model, and atoms of one bonding differ by a few tenths of an eV in a glass. The core is frozen but for the hole."}, {"for": ["50%: a dangling bond on Si, backed by two Si and one Ge (a model of the Pb1 centre) (built at H109), 0.7 Å into the Si₀.₅Ge₀.₅ from interface 1: Si102, 0.0 Å from the defect's centre, with bonds to two Si and one Ge"], "about": "XPS binding energies by ΔSCF in VASP 6.6.1, with plane waves to 420 eV and PAW potentials, in the screened hybrid HSE06, the meta-GGA r²SCAN and the GGA PBEsol, each self-consistent. A binding energy is the total energy with one core electron taken from one atom, less the ground state's, with the atoms held. The valence electrons relax about the hole. The hole is spherical and has no spin, and the other core electrons are frozen, so there are no multiplets, spin–orbit splittings, satellites or widths. The structures were relaxed beforehand in our DFT code's HSE06. The runs have the one k-point (¼, ¼, ¼). The electron leaves the cell, and the hole's periodic images are removed by this study's own solution of Komsa and Pasquarello's model, with the layers' calculated optical permittivities. That leaves a lone hole at its nearest interface, with the thick layer on each side going on for ever, and with any layer of under 8.5 Å between them as it is. No layer has free carriers. The defect has the lowest form that a search found near its site, from starts that were built by rule or proposed by learned potentials. It's named as it was built, and its bonds show what it became. Only a few of the added and near atoms have a hole. Most near ones were picked for a bond to an added atom or for the largest change of their potential in our DFT code, so they aren't typical. Each charge has the spin that a search for lower electronic states found in our DFT code, and keeps it with the hole. Of the charges that stayed at the defect, those given are up to three that HSE06 has lowest as the Fermi level crosses the gap of Si₀.₅Ge₀.₅, with the one at its top, and the neutral one of a bare O vacancy. None under −4 was tried, and those over +4 only for some impurities and added protons. The defect's own images are removed by that model too, with static permittivities, and its cell is lined up with the clean stack at the far atoms. Each binding energy is calculated as a difference from the same line in a gas, and put on an absolute scale by the measured Si 2p at 107.3 eV in SiH₄ (as given in Ozaki, arXiv:1607.05544, 2016). A shift uses no measured value. The valence edge of Si₀.₅Ge₀.₅ is its bulk's, at the layer's middle in the clean stack, in each functional's own bands, and a crystal's includes spin–orbit coupling. Its distance from this cell's last filled level is our DFT code's, with r²SCAN's for PBEsol. A measurement from the Fermi level is higher by that level's height over the edge. Against measurements, this study's HSE06 values (r²SCAN's at metals) were off on average by 0.32 eV (28.4%) in 55 shifts of atoms at interfaces or defects (with the right sign in 50 of the 51 of 0.3 eV or more), 0.33 eV (12.1%) in 16 shifts between layers (with the right sign in 16 of the 16 of 0.3 eV or more) and 0.42 eV (42% of a typical shift of 1 eV) in 38 lines counted from another element's or from a metal's Fermi level. Our marks are 25% with nine right signs in ten for each of the first two groups, and 0.5 eV for the third. By those, the first misses. Without GeO₂'s values, whose miss led us to change Ge's PAW file, the first group was 0.29 eV (26.6%) off, and the first misses. 49 more measured values have no calculated one. A measured peak's assignment to a bonding is itself often inferred, and some were measured on another shell, as Ga's and Ge's 3d. Of the shifts in the first two groups, Si's 36 were 0.20 eV (10.8%) off. As a test of the frozen core, HSE06's shifts between gas molecules were set against all-electron ΔSCF in PySCF: Si 2p was, on average over 5 shifts, 0.26 eV (12%) too large. Each value is one atom's, in one small model, and atoms of one bonding differ by a few tenths of an eV in a glass. The core is frozen but for the hole."}], "members": [{"member": "0%: a dangling bond on Si, backed by three Si (a model of the Pb1 centre) (built at H109), 0.7 Å into the Si from interface 1: Si102, 0.0 Å from the defect's centre, with bonds to three Si", "HSE06": -1.66, "r²SCAN": -1.64, "PBEsol": -1.39}, {"member": "25%: a dangling bond on Si, backed by two Si and one Ge (a model of the Pb1 centre) (built at H109), 0.7 Å into the Si₀.₇₅Ge₀.₂₅ from interface 1: Si102, 0.0 Å from the defect's centre, with bonds to two Si and one Ge", "HSE06": -1.59, "r²SCAN": -1.57, "PBEsol": -1.32}, {"member": "50%: a dangling bond on Si, backed by two Si and one Ge (a model of the Pb1 centre) (built at H109), 0.7 Å into the Si₀.₅Ge₀.₅ from interface 1: Si102, 0.0 Å from the defect's centre, with bonds to two Si and one Ge", "HSE06": -1.55, "r²SCAN": -1.53, "PBEsol": -1.29}], "agreement": {"margin": 0.1, "all methods": {"on_each_member's_sign": {"agree": 3, "disagree": 0}, "on_each_pair's_order": {"agree": 0, "disagree": 0, "too_close_to_tell": 3}}, "r²SCAN against HSE06": {"on_each_member's_sign": {"agree": 3, "disagree": 0}, "on_each_pair's_order": {"agree": 1, "disagree": 0, "too_close_to_tell": 2}, "mean_difference": 0.02, "mean_absolute_difference_as_percent_of_the_mean_size": 1.3, "mean_absolute_difference_in_changes_between_members_as_percent_of_their_mean_size": null}, "PBEsol against HSE06": {"on_each_member's_sign": {"agree": 3, "disagree": 0}, "on_each_pair's_order": {"agree": 0, "disagree": 0, "too_close_to_tell": 3}, "mean_difference": 0.267, "mean_absolute_difference_as_percent_of_the_mean_size": 16.7, "mean_absolute_difference_in_changes_between_members_as_percent_of_their_mean_size": null}}}, {"quantity": "the change that the defect makes in an atom's O 1s binding energy, in eV, with the defect in charge 0", "methods_and_checks": [{"for": ["0%: a dangling bond on Si, backed by three Si (a model of the Pb1 centre) (built at H109), 1.1 Å into the Si from interface 1: O107, 3.4 Å from the defect's centre, with bonds to two Si"], "about": "XPS binding energies by ΔSCF in VASP 6.6.1, with plane waves to 420 eV and PAW potentials, in the screened hybrid HSE06, the meta-GGA r²SCAN and the GGA PBEsol, each self-consistent. A binding energy is the total energy with one core electron taken from one atom, less the ground state's, with the atoms held. The valence electrons relax about the hole. The hole is spherical and has no spin, and the other core electrons are frozen, so there are no multiplets, spin–orbit splittings, satellites or widths. The structures were relaxed beforehand in our DFT code's HSE06. The runs have the one k-point (¼, ¼, ¼). The electron leaves the cell, and the hole's periodic images are removed by this study's own solution of Komsa and Pasquarello's model, with the layers' calculated optical permittivities. That leaves a lone hole at its nearest interface, with the thick layer on each side going on for ever, and with any layer of under 8.5 Å between them as it is. No layer has free carriers. The defect has the lowest form that a search found near its site, from starts that were built by rule or proposed by learned potentials. It's named as it was built, and its bonds show what it became. Only a few of the added and near atoms have a hole. Most near ones were picked for a bond to an added atom or for the largest change of their potential in our DFT code, so they aren't typical. Each charge has the spin that a search for lower electronic states found in our DFT code, and keeps it with the hole. Of the charges that stayed at the defect, those given are up to three that HSE06 has lowest as the Fermi level crosses the gap of Si, with the one at its top, and the neutral one of a bare O vacancy. None under −4 was tried, and those over +4 only for some impurities and added protons. The defect's own images are removed by that model too, with static permittivities, and its cell is lined up with the clean stack at the far atoms. Each binding energy is calculated as a difference from the same line in a gas, and put on an absolute scale by the measured O 1s at 539.9 eV in H₂O (as given in Huang, J. Chem. Theory Comput., 20, 7990, 2024). A shift uses no measured value. The valence edge of Si is its bulk's, at the layer's middle in the clean stack, in each functional's own bands, and a crystal's includes spin–orbit coupling. Its distance from this cell's last filled level is our DFT code's, with r²SCAN's for PBEsol. A measurement from the Fermi level is higher by that level's height over the edge. Against measurements, this study's HSE06 values (r²SCAN's at metals) were off on average by 0.32 eV (28.4%) in 55 shifts of atoms at interfaces or defects (with the right sign in 50 of the 51 of 0.3 eV or more), 0.33 eV (12.1%) in 16 shifts between layers (with the right sign in 16 of the 16 of 0.3 eV or more) and 0.42 eV (42% of a typical shift of 1 eV) in 38 lines counted from another element's or from a metal's Fermi level. Our marks are 25% with nine right signs in ten for each of the first two groups, and 0.5 eV for the third. By those, the first misses. Without GeO₂'s values, whose miss led us to change Ge's PAW file, the first group was 0.29 eV (26.6%) off, and the first misses. 49 more measured values have no calculated one. A measured peak's assignment to a bonding is itself often inferred, and some were measured on another shell, as Ga's and Ge's 3d. Of the shifts in the first two groups, O's 12 were 0.50 eV (32.1%) off. As a test of the frozen core, HSE06's shifts between gas molecules were set against all-electron ΔSCF in PySCF: O 1s was, on average over 15 shifts, 0.02 eV (1%) off. Each value is one atom's, in one small model, and atoms of one bonding differ by a few tenths of an eV in a glass. The core is frozen but for the hole."}, {"for": ["25%: a dangling bond on Si, backed by two Si and one Ge (a model of the Pb1 centre) (built at H109), 1.0 Å into the Si₀.₇₅Ge₀.₂₅ from interface 1: O197, 3.2 Å from the defect's centre, with bonds to two Si"], "about": "XPS binding energies by ΔSCF in VASP 6.6.1, with plane waves to 420 eV and PAW potentials, in the screened hybrid HSE06, the meta-GGA r²SCAN and the GGA PBEsol, each self-consistent. A binding energy is the total energy with one core electron taken from one atom, less the ground state's, with the atoms held. The valence electrons relax about the hole. The hole is spherical and has no spin, and the other core electrons are frozen, so there are no multiplets, spin–orbit splittings, satellites or widths. The structures were relaxed beforehand in our DFT code's HSE06. The runs have the one k-point (¼, ¼, ¼). The electron leaves the cell, and the hole's periodic images are removed by this study's own solution of Komsa and Pasquarello's model, with the layers' calculated optical permittivities. That leaves a lone hole at its nearest interface, with the thick layer on each side going on for ever, and with any layer of under 8.5 Å between them as it is. No layer has free carriers. The defect has the lowest form that a search found near its site, from starts that were built by rule or proposed by learned potentials. It's named as it was built, and its bonds show what it became. Only a few of the added and near atoms have a hole. Most near ones were picked for a bond to an added atom or for the largest change of their potential in our DFT code, so they aren't typical. Each charge has the spin that a search for lower electronic states found in our DFT code, and keeps it with the hole. Of the charges that stayed at the defect, those given are up to three that HSE06 has lowest as the Fermi level crosses the gap of Si₀.₇₅Ge₀.₂₅, with the one at its top, and the neutral one of a bare O vacancy. None under −4 was tried, and those over +4 only for some impurities and added protons. The defect's own images are removed by that model too, with static permittivities, and its cell is lined up with the clean stack at the far atoms. Each binding energy is calculated as a difference from the same line in a gas, and put on an absolute scale by the measured O 1s at 539.9 eV in H₂O (as given in Huang, J. Chem. Theory Comput., 20, 7990, 2024). A shift uses no measured value. The valence edge of Si₀.₇₅Ge₀.₂₅ is its bulk's, at the layer's middle in the clean stack, in each functional's own bands, and a crystal's includes spin–orbit coupling. Its distance from this cell's last filled level is our DFT code's, with r²SCAN's for PBEsol. A measurement from the Fermi level is higher by that level's height over the edge. Against measurements, this study's HSE06 values (r²SCAN's at metals) were off on average by 0.32 eV (28.4%) in 55 shifts of atoms at interfaces or defects (with the right sign in 50 of the 51 of 0.3 eV or more), 0.33 eV (12.1%) in 16 shifts between layers (with the right sign in 16 of the 16 of 0.3 eV or more) and 0.42 eV (42% of a typical shift of 1 eV) in 38 lines counted from another element's or from a metal's Fermi level. Our marks are 25% with nine right signs in ten for each of the first two groups, and 0.5 eV for the third. By those, the first misses. Without GeO₂'s values, whose miss led us to change Ge's PAW file, the first group was 0.29 eV (26.6%) off, and the first misses. 49 more measured values have no calculated one. A measured peak's assignment to a bonding is itself often inferred, and some were measured on another shell, as Ga's and Ge's 3d. Of the shifts in the first two groups, O's 12 were 0.50 eV (32.1%) off. As a test of the frozen core, HSE06's shifts between gas molecules were set against all-electron ΔSCF in PySCF: O 1s was, on average over 15 shifts, 0.02 eV (1%) off. Each value is one atom's, in one small model, and atoms of one bonding differ by a few tenths of an eV in a glass. The core is frozen but for the hole."}, {"for": ["50%: a dangling bond on Si, backed by two Si and one Ge (a model of the Pb1 centre) (built at H109), 1.0 Å into the Si₀.₅Ge₀.₅ from interface 1: O197, 3.3 Å from the defect's centre, with bonds to two Si"], "about": "XPS binding energies by ΔSCF in VASP 6.6.1, with plane waves to 420 eV and PAW potentials, in the screened hybrid HSE06, the meta-GGA r²SCAN and the GGA PBEsol, each self-consistent. A binding energy is the total energy with one core electron taken from one atom, less the ground state's, with the atoms held. The valence electrons relax about the hole. The hole is spherical and has no spin, and the other core electrons are frozen, so there are no multiplets, spin–orbit splittings, satellites or widths. The structures were relaxed beforehand in our DFT code's HSE06. The runs have the one k-point (¼, ¼, ¼). The electron leaves the cell, and the hole's periodic images are removed by this study's own solution of Komsa and Pasquarello's model, with the layers' calculated optical permittivities. That leaves a lone hole at its nearest interface, with the thick layer on each side going on for ever, and with any layer of under 8.5 Å between them as it is. No layer has free carriers. The defect has the lowest form that a search found near its site, from starts that were built by rule or proposed by learned potentials. It's named as it was built, and its bonds show what it became. Only a few of the added and near atoms have a hole. Most near ones were picked for a bond to an added atom or for the largest change of their potential in our DFT code, so they aren't typical. Each charge has the spin that a search for lower electronic states found in our DFT code, and keeps it with the hole. Of the charges that stayed at the defect, those given are up to three that HSE06 has lowest as the Fermi level crosses the gap of Si₀.₅Ge₀.₅, with the one at its top, and the neutral one of a bare O vacancy. None under −4 was tried, and those over +4 only for some impurities and added protons. The defect's own images are removed by that model too, with static permittivities, and its cell is lined up with the clean stack at the far atoms. Each binding energy is calculated as a difference from the same line in a gas, and put on an absolute scale by the measured O 1s at 539.9 eV in H₂O (as given in Huang, J. Chem. Theory Comput., 20, 7990, 2024). A shift uses no measured value. The valence edge of Si₀.₅Ge₀.₅ is its bulk's, at the layer's middle in the clean stack, in each functional's own bands, and a crystal's includes spin–orbit coupling. Its distance from this cell's last filled level is our DFT code's, with r²SCAN's for PBEsol. A measurement from the Fermi level is higher by that level's height over the edge. Against measurements, this study's HSE06 values (r²SCAN's at metals) were off on average by 0.32 eV (28.4%) in 55 shifts of atoms at interfaces or defects (with the right sign in 50 of the 51 of 0.3 eV or more), 0.33 eV (12.1%) in 16 shifts between layers (with the right sign in 16 of the 16 of 0.3 eV or more) and 0.42 eV (42% of a typical shift of 1 eV) in 38 lines counted from another element's or from a metal's Fermi level. Our marks are 25% with nine right signs in ten for each of the first two groups, and 0.5 eV for the third. By those, the first misses. Without GeO₂'s values, whose miss led us to change Ge's PAW file, the first group was 0.29 eV (26.6%) off, and the first misses. 49 more measured values have no calculated one. A measured peak's assignment to a bonding is itself often inferred, and some were measured on another shell, as Ga's and Ge's 3d. Of the shifts in the first two groups, O's 12 were 0.50 eV (32.1%) off. As a test of the frozen core, HSE06's shifts between gas molecules were set against all-electron ΔSCF in PySCF: O 1s was, on average over 15 shifts, 0.02 eV (1%) off. Each value is one atom's, in one small model, and atoms of one bonding differ by a few tenths of an eV in a glass. The core is frozen but for the hole."}], "members": [{"member": "0%: a dangling bond on Si, backed by three Si (a model of the Pb1 centre) (built at H109), 1.1 Å into the Si from interface 1: O107, 3.4 Å from the defect's centre, with bonds to two Si", "HSE06": -0.05, "r²SCAN": -0.05, "PBEsol": -0.07}, {"member": "25%: a dangling bond on Si, backed by two Si and one Ge (a model of the Pb1 centre) (built at H109), 1.0 Å into the Si₀.₇₅Ge₀.₂₅ from interface 1: O197, 3.2 Å from the defect's centre, with bonds to two Si", "HSE06": -0.04, "r²SCAN": -0.06, "PBEsol": -0.08}, {"member": "50%: a dangling bond on Si, backed by two Si and one Ge (a model of the Pb1 centre) (built at H109), 1.0 Å into the Si₀.₅Ge₀.₅ from interface 1: O197, 3.3 Å from the defect's centre, with bonds to two Si", "HSE06": -0.05, "r²SCAN": -0.06}], "agreement": {"margin": 0.1, "all methods": {"on_each_member's_sign": {"agree": 0, "disagree": 0, "too_close_to_tell": 3}, "on_each_pair's_order": {"agree": 0, "disagree": 0, "too_close_to_tell": 3}}, "r²SCAN against HSE06": {"on_each_member's_sign": {"agree": 0, "disagree": 0, "too_close_to_tell": 3}, "on_each_pair's_order": {"agree": 0, "disagree": 0, "too_close_to_tell": 3}, "mean_difference": -0.01, "mean_absolute_difference_as_percent_of_the_mean_size": null, "mean_absolute_difference_in_changes_between_members_as_percent_of_their_mean_size": null}, "PBEsol against HSE06": {"on_each_member's_sign": {"agree": 0, "disagree": 0, "too_close_to_tell": 2}, "on_each_pair's_order": {"agree": 0, "disagree": 0, "too_close_to_tell": 1}, "mean_difference": -0.03, "mean_absolute_difference_as_percent_of_the_mean_size": null, "mean_absolute_difference_in_changes_between_members_as_percent_of_their_mean_size": null}}}]}